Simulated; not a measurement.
{"formula": "Y6SiAs2Se3", "space_group": "C2/m", "property": "relaxed structure and formation energy", "method": {"name": "r²SCAN", "program": "dft", "known_error": "On compounds other than oxides and halides in our tests, it missed measured formation enthalpies by 0.06 eV per atom and volumes by 1.6% on average. Its competing phases and elements may have used any of our builds. Put on one zero, their energies agreed within 0.13 meV per atom in nine of ten, but about one magnetic run in fifty ended in another state."}, "notes": ["A learned potential took the relaxation's first steps, and DFT finished it. No distortion of lower symmetry was looked for, except any that an order of spins or orbitals brings, so the crystal may be unstable against one.", "The hull is built from a list of measured and predicted phases of these elements, in the same method. Most of those were relaxed by a learned potential and then loosely by DFT, which in a few left the potential's cell as it was.", "In our tests the cohesive energies of 22 transition metals missed by 0.4 eV per atom on average, and a compound carries its elements' errors in proportion.", "The states at the Fermi level are averaged over about 0.1 eV.", "A label such as Y1 counts that element's sites, in the structure's order.", "The formation energy is relative to hcp Y (ferromagnetic in r²SCAN, unlike the real metal; the moments lower that metal by about 40 meV per Y atom), diamond Si, black As (not its usual form) and trigonal Se.", "Our list of phases has no other structure of this formula, so none was compared."], "structure": {"cell": {"a": 17.926, "b": 4.1, "c": 8.243, "beta": 103.57}, "sites": [["Y", "4i", 0.1614, 0, 0.0878], ["Y", "4i", 0.1691, 0, 0.5762], ["Y", "4i", 0.4983, 0, 0.7616], ["Si", "2a", 0, 0, 0], ["As", "4i", 0.3328, 0, 0.6656], ["Se", "2c", 0, 0, 0.5], ["Se", "4i", 0.3319, 0, 0.1675]], "relaxed_in": "r²SCAN", "before_relaxation": {"source": "a calculated one from the Alexandria database", "space_group": "C2/m", "cell": {"a": 17.984, "b": 4.112, "c": 8.246, "beta": 103.53}, "sites": [["Y", "4i", 0.1612, 0, 0.0871], ["Y", "4i", 0.169, 0, 0.5767], ["Y", "4i", 0.4983, 0, 0.7615], ["Si", "2a", 0, 0, 0], ["As", "4i", 0.3329, 0, 0.6657], ["Se", "2c", 0, 0, 0.5], ["Se", "4i", 0.3318, 0, 0.1672]]}}, "values": {"formation_energy_eV_per_atom": -1.847, "energy_above_hull_meV_per_atom": 6, "cohesive_energy_eV_per_atom": 5.41, "band_gap_eV": 0.0, "states_at_fermi_level_per_eV_per_atom": 0.28, "unenhanced_sommerfeld_coefficient_mJ_per_K2_per_mol_of_atoms": 0.67, "density_g_per_cm3": 5.35, "volume_Å3_per_atom": 24.54, "magnetic_order": "none", "dimensions_of_bonding": 3, "is_polar": false, "nearest_neighbours_Å": {"Y–Si": 2.81, "Y–As": 2.85, "Y–Se": 2.95}, "neighbours": {"Y1": "1 Si at 2.81 Å, 2 As at 2.87 Å and 3 Se (2 at 2.96 and 1 at 2.97 Å)", "Y2": "3 As at 2.85 Å and 3 Se at 2.95 Å [YAs₃Se₃ octahedron]", "Y3": "2 Si at 2.83 Å, 1 As at 2.88 Å and 3 Se (1 at 2.96 and 2 at 2.98 Å)", "Si": "6 Y (2 at 2.81 and 4 at 2.83 Å) [octahedron]", "As": "6 Y (3 at 2.85, 2 at 2.87 and 1 at 2.88 Å)", "Se1 and Se2": "6 Y at 2.95 to 2.98 Å"}, "shortest_distances_of_other_pairs_Å": {"Y–Y": 3.92}, "lowest_mixture_of_other_formulas": [{"formula": "Y3As2Se", "space_group": "Immm", "share_of_atoms": 0.5, "formation_energy_eV_per_atom": -1.952, "structure_is_from": "OQMD"}, {"formula": "Y3SiSe2", "space_group": "Immm", "share_of_atoms": 0.5, "formation_energy_eV_per_atom": -1.754, "structure_is_by_analogy": true}], "energy_above_that_mixture_meV_per_atom": 6}, "notes_on_the_results": {"notes": ["Through its 2 As and 3 Se, Y1 shares edges with 8 Y, and corners with 9 Y (Y–As/Se–Y 86 to 179°). Through its 3 As and 3 Se, Y2 shares edges with 12 Y, and corners with 6 Y (Y–As/Se–Y 178 to 180°). Through its 1 As and 3 Se, Y3 shares edges with 5 Y, and corners with 10 Y (Y–As/Se–Y 86 to 180°). That count leaves out Si.", "No lower state came from starting with parallel spins."]}, "run_times": {"relaxation_and_ground_state": ["The learned potential PET-MAD, first guess at the structure, which DFT may not use (12 atoms): 17 s on 4 vCPUs (Intel Xeon).", "r²SCAN single point, 2 runs (12 atoms): 14 s (135 k-points, light settings) and 21 s (36 k-points, spin-polarised) on 4 vCPUs (AMD EPYC).", "r²SCAN single point, 3 runs (12 atoms): from 11 s (135 k-points, spin-polarised, light settings) to 13 s (288 k-points) on 16 vCPUs (AMD EPYC), summing to 36 s.", "r²SCAN relaxation (12 atoms, 135 k-points, 4 steps): 12 s on 16 vCPUs (AMD EPYC).", "r²SCAN single point with band energies (12 atoms, 160 k-points, bands at 225 k-points): 13 s on 16 vCPUs (AMD EPYC).", "Together these used 20 vCPU-minutes."]}}